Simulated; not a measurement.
{"formula": "Sc5NiCu4", "space_group": "P4/mmm", "property": "Bader charges", "method": {"name": "r²SCAN, with Bader's analysis of the density", "program": "our DFT code", "known_error": "In our tests on over 100 crystals, our DFT code's and VASP's mean charges of an element differed by 0.01 e in the median, and by about 0.3 e at most, in perchlorates, where our DFT code's match a calculation with all the electrons."}, "notes": ["A Bader charge is not an oxidation state: in a salt it's usually smaller, and in an alloy it also counts how the atoms share the space.", "Our own script averages the atoms' charges, and gives any maximum of the density on a bond between two like atoms of a non-metal or metalloid to those atoms.", "Electrons between the atoms, as in an electride, count as an atom's unless the density has a maximum there."], "values": {"mean_charges_e": {"Sc": 1.49, "Ni": -1.59, "Cu": -1.47}, "mean_basin_volumes_Å3": {"Sc": 11.4, "Ni": 21.4, "Cu": 22.0}}, "structure": {"cell": {"a": 3.216, "c": 16.119}, "sites": [["Sc", "1a", 0, 0, 0], ["Sc", "2g", 0, 0, 0.202], ["Sc", "2g", 0, 0, 0.4047], ["Ni", "1d", 0.5, 0.5, 0.5], ["Cu", "2h", 0.5, 0.5, 0.0998], ["Cu", "2h", 0.5, 0.5, 0.3037]], "relaxed_in": "r²SCAN", "starting_structure": "a calculated one from the Open Quantum Materials Database"}, "ground_state": {"method": "r²SCAN", "program": "our DFT code", "energy_above_hull_meV_per_atom": 2, "magnetic_order": "none"}, "run_times": {"this_property": ["Our DFT code, r²SCAN single point with Bader charges (10 atoms, 512 k-points): 28 s on 4 vCPUs (AMD EPYC)."]}}